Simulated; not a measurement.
{"material": "amorphous Be₀.₈Si₀.₂O₁.₂ on Si", "family": "amorphous insulators on silicon, germanium and other cubic channels", "design": {"channel": "Si", "host": "Be", "guest": "Si", "share": 0.2, "nitrogen": 0}, "what": "one periodic stack of amorphous Be₀.₈Si₀.₂O₁.₂ and Si(001), with two interfaces", "formula": "Be56O100Si102", "method": "A stack is periodic, with two abrupt interfaces on Si(001), and has no native oxide, interlayer, hydrogen or fixed charge. The insulator has just enough extra anions to take the electrons of the faces' cut bonds. The insulator was melted and quenched between the faces by the learned potential PET-MAD, with every mass set to 25 u, under restraints that keep the channel whole, its back bonds free of anions, the anions apart and the film unpolarised. Then r²SCAN relaxed it for up to about eight steps at one k-point, with the channel's inner planes held, and lined up the two sides by the potentials at their atoms. The insulator's edges are medians over 6 cells of the glass alone, which PET-MAD quenched and r²SCAN relaxed. They are from PBE0 with 1/ε∞ of exact exchange, in one snapshot of PET-MAD's zero-point and 300 K vibrations. The channel's edges are HSE06's at r²SCAN's lattice, with the valence edge raised as spin–orbit coupling raises r²SCAN's. The code is our DFT code, but for the channel's lattice and spin–orbit shift and the glass's ε∞, which are VASP's.", "check_against_measurements": {"summary": "This method failed its check, against internal photoemission from one group on 12 channels and photoemission from seven groups on silicon. Between channels, a change in the insulator's conduction edge over the channel's valence edge was 0.68 eV off (root mean square), where 0.5 was allowed and predicting no change gives 0.70. A change of insulator was 0.69 eV off for electrons, against 0.64, and 0.87 for holes, against 0.92. Without silica, both were about twice as far off as predicting no change. Against internal photoemission, the conduction edges of insulators other than silica lay 0.5 eV too low on silicon, on average, and 0.5 eV too high on germanium. Barriers for holes were 0.7 eV too high on average, and Al₂O₃'s and HfO₂'s on silicon 0.9 to 2.3 eV too high. Nine of the alloy channels weren't compared, SiGe among them. The channel's gap, which the barrier for electrons subtracts, is unchecked, as are the density, the permittivity and the bonds.", "properties": {}}, "caveats": ["The potential feels no long-range field, and it sets where the ions near the interface end up, and so the interface's dipole. Melting eight pairs again in r²SCAN moved their mean barriers by up to 0.7 eV, and the standard errors leave that out.", "A stack has a gap if r²SCAN gives it over 0.3 eV at its one k-point. The others are averaged in, and the mean is unsound if they are the majority.", "By our own rule, a cell is partly crystallised if its cations' strongest Bragg peak is over half a perfect crystal's. Glassy ones have 0.15 to 0.4 of it, and some lie between.", "The hybrid's gaps of these glasses can miss those of real films by about 2 eV either way. Silica's is 9.9 eV against a measured 8.9 (Afanas'ev and Stesmans, 2000)."], "this_stack": {"electron_barrier_ev": 4.244, "hole_barrier_ev": 2.994, "r2scan_gap_at_one_k_point_ev": 0.298}, "mean_of_all_stacks": {"electron_barrier_ev": 2.344, "hole_barrier_ev": 4.894, "percent_with_a_gap": 80.0}, "partly_crystallised": false, "strongest_bragg_peak_of_the_cations": 0.154, "mean_atom_of_the_channel_faces": {"bonds_to_insulator_anions": 1.812, "bonds_to_insulator_cations": 0.0, "bonds_along_the_face": 0.125, "share_with_under_four_bonds": 0.062}, "largest_force_left_ev_angstrom": 0.098, "quench_ps": 14.4, "structure_from_learned_potential": {"lattice_angstrom": [[10.88, 0.0, 0.0], [0.0, 10.88, 0.0], [0.0, 0.0, 31.932]], "sites_fractional": [["Si", 0.9873, 0.9594, 0.4305], ["Si", 0.2604, 0.2699, 0.4184], ["Si", 0.0219, 0.5143, 0.4201], ["Si", 0.2225, 0.7279, 0.4199], ["Si", 0.5445, 0.0612, 0.4251], ["Si", 0.7099, 0.209, 0.4248], ["Si", 0.4678, 0.4738, 0.426], ["Si", 0.7602, 0.7723, 0.4228], ["Si", 0.1262, 0.3789, 0.3765], ["Si", 0.3812, 0.1286, 0.3819], ["Si", 0.1195, 0.8731, 0.3795], ["Si", 0.3767, 0.6243, 0.3824], ["Si", 0.6236, 0.3725, 0.3852], ["Si", 0.881, 0.1205, 0.3894], ["Si", 0.6226, 0.8899, 0.3842], ["Si", 0.8718, 0.6267, 0.3823], ["Si", 0.9958, 0.2454, 0.3416], ["Si", 0.2522, 0.001, 0.3412], ["Si", 0.9963, 0.7473, 0.3387], ["Si", 0.2543, 0.5042, 0.338], ["Si", 0.5024, 0.2532, 0.3394], ["Si", 0.7552, 0.0053, 0.3416], ["Si", 0.5023, 0.7551, 0.3422], ["Si", 0.7474, 0.4984, 0.3417], ["Si", 0.125, 0.125, 0.2981], ["Si", 0.375, 0.375, 0.2981], ["Si", 0.125, 0.625, 0.2981], ["Si", 0.375, 0.875, 0.2981], ["Si", 0.625, 0.125, 0.2981], ["Si", 0.875, 0.375, 0.2981], ["Si", 0.625, 0.625, 0.2981], ["Si", 0.875, 0.875, 0.2981], ["Si", 0.0, 0.0, 0.2555], ["Si", 0.25, 0.25, 0.2555], ["Si", 0.0, 0.5, 0.2555], ["Si", 0.25, 0.75, 0.2555], ["Si", 0.5, 0.0, 0.2555], ["Si", 0.75, 0.25, 0.2555], ["Si", 0.5, 0.5, 0.2555], ["Si", 0.75, 0.75, 0.2555], ["Si", 0.125, 0.375, 0.2129], ["Si", 0.375, 0.125, 0.2129], ["Si", 0.125, 0.875, 0.2129], ["Si", 0.375, 0.625, 0.2129], ["Si", 0.625, 0.375, 0.2129], ["Si", 0.875, 0.125, 0.2129], ["Si", 0.625, 0.875, 0.2129], ["Si", 0.875, 0.625, 0.2129], ["Si", 0.0, 0.25, 0.1704], ["Si", 0.25, 0.0, 0.1704], ["Si", 0.0, 0.75, 0.1704], ["Si", 0.25, 0.5, 0.1704], ["Si", 0.5, 0.25, 0.1704], ["Si", 0.75, 0.0, 0.1704], ["Si", 0.5, 0.75, 0.1704], ["Si", 0.75, 0.5, 0.1704], ["Si", 0.125, 0.125, 0.1278], ["Si", 0.375, 0.375, 0.1278], ["Si", 0.125, 0.625, 0.1278], ["Si", 0.375, 0.875, 0.1278], ["Si", 0.625, 0.125, 0.1278], ["Si", 0.875, 0.375, 0.1278], ["Si", 0.625, 0.625, 0.1278], ["Si", 0.875, 0.875, 0.1278], ["Si", 0.0075, 0.9908, 0.0861], ["Si", 0.2521, 0.2497, 0.086], ["Si", 0.0037, 0.5008, 0.0848], ["Si", 0.2508, 0.7575, 0.0827], ["Si", 0.5019, 0.9961, 0.0847], ["Si", 0.7488, 0.2458, 0.0845], ["Si", 0.507, 0.496, 0.0843], ["Si", 0.7531, 0.7439, 0.0815], ["Si", 0.1431, 0.3869, 0.043], ["Si", 0.3642, 0.1119, 0.045], ["Si", 0.1175, 0.8726, 0.0361], ["Si", 0.3894, 0.6339, 0.0432], ["Si", 0.6201, 0.3625, 0.0393], ["Si", 0.8899, 0.1213, 0.0463], ["Si", 0.6396, 0.8915, 0.0389], ["Si", 0.8802, 0.6131, 0.0378], ["Si", 0.0167, 0.2511, 0.0076], ["Si", 0.2221, 0.0241, 0.9951], ["Si", 0.0122, 0.7267, 0.9909], ["Si", 0.2441, 0.5411, 0.9994], ["Si", 0.4669, 0.2397, 0.9999], ["Si", 0.7963, 0.9926, 0.9975], ["Si", 0.5439, 0.7353, 0.0036], ["Si", 0.7959, 0.4379, 0.0009], ["O", 0.1185, 0.5524, 0.901], ["O", 0.4167, 0.1466, 0.6088], ["O", 0.7417, 0.4839, 0.9572], ["O", 0.3659, 0.6506, 0.5272], ["O", 0.9103, 0.0708, 0.7121], ["Be", 0.7844, 0.5227, 0.7419], ["Be", 0.9697, 0.5568, 0.829], ["Si", 0.3315, 0.0279, 0.6202], ["O", 0.6541, 0.3549, 0.6852], ["Be", 0.0259, 0.652, 0.8974], ["Be", 0.4382, 0.5324, 0.5162], ["Be", 0.5976, 0.5957, 0.5931], ["O", 0.5295, 0.4982, 0.9191], ["O", 0.5322, 0.698, 0.7418], ["O", 0.323, 0.232, 0.8045], ["O", 0.1933, 0.5166, 0.6487], ["O", 0.1283, 0.4269, 0.7286], ["Be", 0.3865, 0.2848, 0.6299], ["Be", 0.9735, 0.9285, 0.6303], ["O", 0.9749, 0.4422, 0.4596], ["Be", 0.6333, 0.2772, 0.8579], ["Be", 0.606, 0.95, 0.7394], ["O", 0.1484, 0.4516, 0.5531], ["Be", 0.2452, 0.9731, 0.9053], ["O", 0.5619, 0.198, 0.8248], ["O", 0.1311, 0.1281, 0.8172], ["O", 0.8623, 0.2528, 0.6592], ["O", 0.3227, 0.4357, 0.8827], ["Be", 0.5294, 0.3708, 0.5655], ["Si", 0.0494, 0.0939, 0.859], ["O", 0.2483, 0.0801, 0.6595], ["Be", 0.5254, 0.8318, 0.6132], ["O", 0.3555, 0.2818, 0.9702], ["Be", 0.1012, 0.5497, 0.7538], ["O", 0.0413, 0.8351, 0.6039], ["Be", 0.1119, 0.2703, 0.7286], ["Be", 0.5004, 0.1243, 0.5693], ["Si", 0.8413, 0.9671, 0.8225], ["O", 0.7719, 0.844, 0.9041], ["O", 0.1365, 0.6775, 0.7385], ["O", 0.677, 0.4017, 0.8439], ["Be", 0.0033, 0.43, 0.5645], ["O", 0.8736, 0.8732, 0.9815], ["O", 0.3754, 0.6731, 0.8932], ["Be", 0.204, 0.2535, 0.8266], ["O", 0.2796, 0.9711, 0.9526], ["O", 0.3353, 0.6881, 0.6833], ["O", 0.4996, 0.3002, 0.751], ["O", 0.2946, 0.0117, 0.4945], ["O", 0.7448, 0.4971, 0.4872], ["O", 0.909, 0.4524, 0.8551], ["O", 0.9939, 0.5198, 0.7826], ["O", 0.7127, 0.8683, 0.7237], ["O", 0.6142, 0.4982, 0.5561], ["Be", 0.6392, 0.3322, 0.7403], ["O", 0.9051, 0.3383, 0.9872], ["O", 0.1454, 0.3293, 0.9299], ["O", 0.3617, 0.372, 0.4363], ["Be", 0.6683, 0.732, 0.7367], ["Si", 0.389, 0.5353, 0.9122], ["O", 0.9899, 0.6845, 0.8518], ["O", 0.5624, 0.2345, 0.5455], ["Be", 0.3809, 0.6921, 0.5732], ["Be", 0.6487, 0.5852, 0.474], ["O", 0.1262, 0.3543, 0.8489], ["O", 0.1855, 0.1926, 0.4511], ["O", 0.3821, 0.7537, 0.811], ["Be", 0.1569, 0.4342, 0.6096], ["O", 0.6096, 0.6866, 0.9613], ["O", 0.2651, 0.7889, 0.4634], ["O", 0.9677, 0.8384, 0.735], ["Si", 0.5765, 0.4439, 0.6552], ["O", 0.1305, 0.6312, 0.9897], ["O", 0.2475, 0.2298, 0.5281], ["Be", 0.4582, 0.2505, 0.7944], ["O", 0.5249, 0.0742, 0.4764], ["Be", 0.2457, 0.1186, 0.7812], ["Be", 0.6251, 0.471, 0.8063], ["O", 0.5645, 0.1591, 0.9741], ["O", 0.5472, 0.819, 0.866], ["Be", 0.9078, 0.1239, 0.6661], ["Be", 0.8565, 0.7803, 0.7578], ["O", 0.3011, 0.893, 0.8658], ["O", 0.1415, 0.0587, 0.8955], ["O", 0.01, 0.0676, 0.6379], ["O", 0.6761, 0.7117, 0.4577], ["O", 0.1778, 0.8134, 0.5315], ["O", 0.5101, 0.5318, 0.4712], ["Be", 0.9679, 0.4109, 0.7489], ["Be", 0.6042, 0.1832, 0.5028], ["O", 0.0671, 0.9648, 0.4715], ["O", 0.2665, 0.3314, 0.6037], ["O", 0.8701, 0.4404, 0.7148], ["Si", 0.8733, 0.1647, 0.7504], ["Be", 0.4386, 0.6117, 0.7085], ["O", 0.7507, 0.2327, 0.7365], ["O", 0.6793, 0.4541, 0.7627], ["Si", 0.4505, 0.6452, 0.7829], ["Be", 0.8669, 0.8199, 0.9364], ["O", 0.9849, 0.2632, 0.7554], ["Be", 0.1598, 0.4183, 0.6817], ["Be", 0.2345, 0.141, 0.493], ["Be", 0.6034, 0.0696, 0.8173], ["O", 0.4822, 0.9627, 0.7151], ["O", 0.4152, 0.9122, 0.6342], ["O", 0.8557, 0.831, 0.8041], ["Be", 0.7936, 0.3286, 0.6941], ["O", 0.3069, 0.9842, 0.7812], ["Be", 0.4985, 0.9072, 0.673], ["Be", 0.9775, 0.3209, 0.6464], ["Si", 0.404, 0.7832, 0.8615], ["O", 0.119, 0.8384, 0.8022], ["O", 0.9795, 0.7296, 0.9384], ["O", 0.7071, 0.9916, 0.8457], ["O", 0.5115, 0.711, 0.589], ["O", 0.3653, 0.2776, 0.6798], ["Be", 0.0019, 0.8096, 0.8298], ["O", 0.8832, 0.4434, 0.5405], ["O", 0.9486, 0.1989, 0.8651], ["O", 0.4882, 0.996, 0.552], ["Be", 0.7744, 0.4801, 0.8656], ["Si", 0.6548, 0.5709, 0.9292], ["Be", 0.7414, 0.4728, 0.5358], ["Be", 0.9125, 0.9289, 0.7056], ["O", 0.1325, 0.1572, 0.9841], ["Be", 0.428, 0.0111, 0.5102], ["Be", 0.1202, 0.141, 0.653], ["O", 0.3977, 0.4163, 0.5402], ["Be", 0.7341, 0.8646, 0.673], ["O", 0.2109, 0.1701, 0.7355], ["O", 0.2353, 0.9705, 0.5874], ["Si", 0.6468, 0.1254, 0.934], ["O", 0.5058, 0.3693, 0.6167], ["O", 0.3489, 0.5845, 0.7519], ["O", 0.1244, 0.6195, 0.4321], ["Be", 0.2901, 0.1704, 0.6964], ["Be", 0.1903, 0.9152, 0.4911], ["O", 0.7093, 0.2292, 0.4748], ["Be", 0.9784, 0.3313, 0.856], ["O", 0.9647, 0.9644, 0.8517], ["Si", 0.264, 0.3532, 0.5528], ["Si", 0.6525, 0.9043, 0.8859], ["Si", 0.1723, 0.8346, 0.5825], ["O", 0.7324, 0.5985, 0.8888], ["Be", 0.083, 0.7948, 0.7577], ["Be", 0.2589, 0.6419, 0.6456], ["O", 0.2618, 0.7203, 0.6011], ["Be", 0.2465, 0.8944, 0.8132], ["O", 0.6444, 0.5604, 0.6359], ["O", 0.8452, 0.0779, 0.79], ["O", 0.6146, 0.8544, 0.6501], ["O", 0.5207, 0.5609, 0.8144], ["Si", 0.175, 0.4216, 0.8924], ["Be", 0.2634, 0.6633, 0.7235], ["Be", 0.4312, 0.9784, 0.7612], ["O", 0.3238, 0.531, 0.9575], ["O", 0.6659, 0.2292, 0.901], ["O", 0.8636, 0.8989, 0.6604], ["O", 0.7732, 0.0737, 0.9555], ["O", 0.0154, 0.3984, 0.6104], ["Be", 0.2691, 0.7302, 0.5077], ["O", 0.5806, 0.0026, 0.9143], ["O", 0.8684, 0.8675, 0.4376], ["Be", 0.4365, 0.3534, 0.7122], ["O", 0.5607, 0.9871, 0.7826], ["Be", 0.8783, 0.4557, 0.4923], ["Be", 0.2237, 0.2555, 0.9577], ["O", 0.784, 0.6637, 0.7462], ["O", 0.4707, 0.4842, 0.69], ["O", 0.1, 0.2773, 0.6728]]}, "structure_after_r2scan": {"lattice_angstrom": [[10.88, 0.0, 0.0], [0.0, 10.88, 0.0], [0.0, 0.0, 31.932]], "sites_fractional": [["Si", 0.9872, 0.9589, 0.4324], ["Si", 0.2608, 0.2679, 0.421], ["Si", 0.0185, 0.5147, 0.4241], ["Si", 0.2199, 0.726, 0.4223], ["Si", 0.5438, 0.0581, 0.4284], ["Si", 0.7047, 0.2098, 0.4277], ["Si", 0.4617, 0.4753, 0.428], ["Si", 0.7604, 0.7748, 0.425], ["Si", 0.1223, 0.3778, 0.379], ["Si", 0.3817, 0.1247, 0.383], ["Si", 0.1187, 0.872, 0.3809], ["Si", 0.3728, 0.6244, 0.3832], ["Si", 0.621, 0.3736, 0.3871], ["Si", 0.8776, 0.1211, 0.3914], ["Si", 0.6201, 0.8906, 0.3848], ["Si", 0.8707, 0.6264, 0.3833], ["Si", 0.9944, 0.2443, 0.3428], ["Si", 0.2508, 0.9998, 0.3421], ["Si", 0.996, 0.7465, 0.3399], ["Si", 0.2511, 0.5018, 0.3395], ["Si", 0.5017, 0.2522, 0.3409], ["Si", 0.7546, 0.0052, 0.3427], ["Si", 0.5012, 0.7536, 0.343], ["Si", 0.7463, 0.4976, 0.3427], ["Si", 0.125, 0.125, 0.2981], ["Si", 0.375, 0.375, 0.2981], ["Si", 0.125, 0.625, 0.2981], ["Si", 0.375, 0.875, 0.2981], ["Si", 0.625, 0.125, 0.2981], ["Si", 0.875, 0.375, 0.2981], ["Si", 0.625, 0.625, 0.2981], ["Si", 0.875, 0.875, 0.2981], ["Si", 0.0, 0.0, 0.2555], ["Si", 0.25, 0.25, 0.2555], ["Si", 0.0, 0.5, 0.2555], ["Si", 0.25, 0.75, 0.2555], ["Si", 0.5, 0.0, 0.2555], ["Si", 0.75, 0.25, 0.2555], ["Si", 0.5, 0.5, 0.2555], ["Si", 0.75, 0.75, 0.2555], ["Si", 0.125, 0.375, 0.2129], ["Si", 0.375, 0.125, 0.2129], ["Si", 0.125, 0.875, 0.2129], ["Si", 0.375, 0.625, 0.2129], ["Si", 0.625, 0.375, 0.2129], ["Si", 0.875, 0.125, 0.2129], ["Si", 0.625, 0.875, 0.2129], ["Si", 0.875, 0.625, 0.2129], ["Si", 0.0, 0.25, 0.1704], ["Si", 0.25, 0.0, 0.1704], ["Si", 0.0, 0.75, 0.1704], ["Si", 0.25, 0.5, 0.1704], ["Si", 0.5, 0.25, 0.1704], ["Si", 0.75, 0.0, 0.1704], ["Si", 0.5, 0.75, 0.1704], ["Si", 0.75, 0.5, 0.1704], ["Si", 0.125, 0.125, 0.1278], ["Si", 0.375, 0.375, 0.1278], ["Si", 0.125, 0.625, 0.1278], ["Si", 0.375, 0.875, 0.1278], ["Si", 0.625, 0.125, 0.1278], ["Si", 0.875, 0.375, 0.1278], ["Si", 0.625, 0.625, 0.1278], ["Si", 0.875, 0.875, 0.1278], ["Si", 0.0067, 0.991, 0.0864], ["Si", 0.2518, 0.2494, 0.0861], ["Si", 0.001, 0.503, 0.0849], ["Si", 0.2489, 0.7585, 0.0828], ["Si", 0.4992, 0.9972, 0.0856], ["Si", 0.7479, 0.2463, 0.0861], ["Si", 0.5073, 0.4962, 0.0851], ["Si", 0.7514, 0.7456, 0.0821], ["Si", 0.1415, 0.3895, 0.0442], ["Si", 0.3637, 0.1108, 0.0447], ["Si", 0.1139, 0.8736, 0.0357], ["Si", 0.3849, 0.6303, 0.0443], ["Si", 0.6189, 0.3602, 0.0413], ["Si", 0.8865, 0.1228, 0.0484], ["Si", 0.6361, 0.8935, 0.0404], ["Si", 0.874, 0.6147, 0.0378], ["Si", 0.0124, 0.2537, 0.0105], ["Si", 0.2168, 0.0272, 0.9959], ["Si", 0.0088, 0.7243, 0.9923], ["Si", 0.2414, 0.5394, 0.9998], ["Si", 0.4616, 0.2496, 0.0025], ["Si", 0.7864, 0.002, 0.9994], ["Si", 0.5408, 0.7341, 0.0064], ["Si", 0.7887, 0.4383, 0.0026], ["O", 0.0993, 0.5486, 0.9048], ["O", 0.3939, 0.1503, 0.608], ["O", 0.7219, 0.4705, 0.9593], ["O", 0.355, 0.6463, 0.5311], ["O", 0.8925, 0.0777, 0.7104], ["Be", 0.768, 0.5311, 0.7389], ["Be", 0.9563, 0.5611, 0.8295], ["Si", 0.3035, 0.0354, 0.6204], ["O", 0.6378, 0.3686, 0.685], ["Be", 0.0138, 0.6535, 0.8989], ["Be", 0.4406, 0.5323, 0.5217], ["Be", 0.5764, 0.6162, 0.5917], ["O", 0.5181, 0.5114, 0.9177], ["O", 0.52, 0.7072, 0.7389], ["O", 0.3113, 0.2364, 0.8057], ["O", 0.1718, 0.5248, 0.6491], ["O", 0.1087, 0.4351, 0.7295], ["Be", 0.3676, 0.2896, 0.6302], ["Be", 0.9574, 0.9407, 0.6271], ["O", 0.9646, 0.4459, 0.4634], ["Be", 0.6268, 0.2809, 0.8554], ["Be", 0.5883, 0.9626, 0.7337], ["O", 0.1284, 0.4527, 0.5534], ["Be", 0.2324, 0.977, 0.905], ["O", 0.5524, 0.2012, 0.8235], ["O", 0.1203, 0.1298, 0.8187], ["O", 0.8401, 0.2578, 0.6582], ["O", 0.3102, 0.4435, 0.8832], ["Be", 0.5076, 0.3683, 0.5659], ["Si", 0.0339, 0.0933, 0.859], ["O", 0.223, 0.0902, 0.6596], ["Be", 0.5094, 0.8812, 0.5993], ["O", 0.3387, 0.3123, 0.9837], ["Be", 0.0818, 0.5581, 0.7541], ["O", 0.0232, 0.8415, 0.6026], ["Be", 0.0928, 0.2764, 0.7288], ["Be", 0.491, 0.1234, 0.5734], ["Si", 0.8271, 0.9657, 0.8197], ["O", 0.7634, 0.851, 0.9054], ["O", 0.1215, 0.6852, 0.7402], ["O", 0.6617, 0.4113, 0.844], ["Be", 0.9823, 0.4344, 0.5655], ["O", 0.8648, 0.8879, 0.9814], ["O", 0.3572, 0.6821, 0.8908], ["Be", 0.1923, 0.2552, 0.8278], ["O", 0.2719, 0.9791, 0.9524], ["O", 0.3149, 0.6932, 0.684], ["O", 0.484, 0.3119, 0.7514], ["O", 0.2967, 0.0089, 0.5006], ["O", 0.7301, 0.5011, 0.487], ["O", 0.8974, 0.4542, 0.8552], ["O", 0.9733, 0.5287, 0.7826], ["O", 0.6909, 0.8808, 0.7158], ["O", 0.585, 0.5116, 0.5537], ["Be", 0.6235, 0.3424, 0.7402], ["O", 0.9013, 0.3415, 0.9904], ["O", 0.1462, 0.328, 0.9316], ["O", 0.3594, 0.3704, 0.4388], ["Be", 0.6547, 0.7456, 0.7304], ["Si", 0.3772, 0.547, 0.9106], ["O", 0.9824, 0.6881, 0.853], ["O", 0.55, 0.2299, 0.5475], ["Be", 0.3681, 0.704, 0.575], ["Be", 0.6367, 0.5922, 0.4739], ["O", 0.1143, 0.3552, 0.8508], ["O", 0.1915, 0.187, 0.4539], ["O", 0.3758, 0.7678, 0.8095], ["Be", 0.1374, 0.4412, 0.61], ["O", 0.6103, 0.682, 0.9657], ["O", 0.2656, 0.7876, 0.4655], ["O", 0.9534, 0.8475, 0.7338], ["Si", 0.5572, 0.4522, 0.654], ["O", 0.1246, 0.6284, 0.9925], ["O", 0.2234, 0.226, 0.5323], ["Be", 0.4459, 0.2558, 0.7941], ["O", 0.5262, 0.0642, 0.4807], ["Be", 0.2332, 0.1258, 0.7807], ["Be", 0.6135, 0.4826, 0.806], ["O", 0.5326, 0.1858, 0.9647], ["O", 0.5366, 0.8221, 0.869], ["Be", 0.8859, 0.1281, 0.6637], ["Be", 0.8503, 0.7764, 0.7565], ["O", 0.2921, 0.9036, 0.865], ["O", 0.1196, 0.0512, 0.8966], ["O", 0.9907, 0.0803, 0.6349], ["O", 0.6716, 0.7193, 0.4596], ["O", 0.169, 0.8114, 0.5319], ["O", 0.5, 0.5383, 0.4726], ["Be", 0.9507, 0.4174, 0.7483], ["Be", 0.5995, 0.1815, 0.5053], ["O", 0.07, 0.9664, 0.473], ["O", 0.2476, 0.3391, 0.6051], ["O", 0.8552, 0.4454, 0.7135], ["Si", 0.8553, 0.1698, 0.7489], ["Be", 0.421, 0.6192, 0.7072], ["O", 0.7324, 0.2394, 0.7362], ["O", 0.6681, 0.4629, 0.7628], ["Si", 0.4429, 0.6579, 0.7811], ["Be", 0.8599, 0.828, 0.9375], ["O", 0.9663, 0.2687, 0.7561], ["Be", 0.1352, 0.4284, 0.6821], ["Be", 0.2304, 0.1365, 0.4971], ["Be", 0.5925, 0.0724, 0.814], ["O", 0.464, 0.9773, 0.7106], ["O", 0.3863, 0.9197, 0.633], ["O", 0.8426, 0.8279, 0.8026], ["Be", 0.7752, 0.3349, 0.6932], ["O", 0.2953, 0.9928, 0.7795], ["Be", 0.4841, 0.9308, 0.6664], ["Be", 0.9551, 0.3285, 0.6468], ["Si", 0.3936, 0.793, 0.8601], ["O", 0.1074, 0.8466, 0.802], ["O", 0.971, 0.733, 0.9408], ["O", 0.6936, 0.9899, 0.8434], ["O", 0.4992, 0.736, 0.5874], ["O", 0.3514, 0.28, 0.6802], ["Be", 0.993, 0.8129, 0.8301], ["O", 0.8596, 0.4493, 0.5428], ["O", 0.9356, 0.2005, 0.8655], ["O", 0.4911, 0.9854, 0.559], ["Be", 0.7636, 0.4829, 0.8661], ["Si", 0.6477, 0.5688, 0.9311], ["Be", 0.7189, 0.4817, 0.5353], ["Be", 0.8917, 0.9341, 0.7038], ["O", 0.1286, 0.1609, 0.9873], ["Be", 0.4308, 0.0016, 0.5148], ["Be", 0.0977, 0.1536, 0.6518], ["O", 0.3808, 0.4106, 0.5404], ["Be", 0.7137, 0.8913, 0.6652], ["O", 0.194, 0.1796, 0.7363], ["O", 0.2112, 0.979, 0.5862], ["Si", 0.6347, 0.1374, 0.9325], ["O", 0.4898, 0.3707, 0.6166], ["O", 0.3375, 0.5932, 0.7528], ["O", 0.1216, 0.6189, 0.4361], ["Be", 0.2708, 0.1772, 0.6965], ["Be", 0.1915, 0.9127, 0.4928], ["O", 0.7033, 0.2318, 0.4778], ["Be", 0.9661, 0.3324, 0.8558], ["O", 0.9481, 0.9655, 0.8499], ["Si", 0.2445, 0.3543, 0.5536], ["Si", 0.6447, 0.9097, 0.8857], ["Si", 0.1555, 0.8391, 0.5822], ["O", 0.7336, 0.5986, 0.893], ["Be", 0.0709, 0.8072, 0.7568], ["Be", 0.2391, 0.6499, 0.6462], ["O", 0.2455, 0.7281, 0.6023], ["Be", 0.2355, 0.9042, 0.8117], ["O", 0.6199, 0.5706, 0.634], ["O", 0.8289, 0.079, 0.788], ["O", 0.6007, 0.9075, 0.6393], ["O", 0.5152, 0.5789, 0.8139], ["Si", 0.1639, 0.423, 0.8938], ["Be", 0.2481, 0.6685, 0.7248], ["Be", 0.417, 0.9862, 0.7573], ["O", 0.3165, 0.5474, 0.9568], ["O", 0.6689, 0.2316, 0.8976], ["O", 0.8494, 0.9114, 0.6574], ["O", 0.7499, 0.0959, 0.9624], ["O", 0.9953, 0.4064, 0.6115], ["Be", 0.2608, 0.724, 0.5095], ["O", 0.5762, 0.0094, 0.9146], ["O", 0.8689, 0.8673, 0.441], ["Be", 0.4203, 0.36, 0.7118], ["O", 0.5484, 0.9937, 0.7784], ["Be", 0.8621, 0.4593, 0.4943], ["Be", 0.2196, 0.2673, 0.9636], ["O", 0.7685, 0.6732, 0.7407], ["O", 0.4512, 0.4907, 0.6889], ["O", 0.0774, 0.2862, 0.6738]]}, "definitions": "The barrier for holes is the channel's valence edge less the insulator's, and that for electrons is the insulator's conduction edge less the channel's. By our own rule, the glass's valence edge passes over one filled level for every 20 anions, which in oxides usually puts it 0.2 to 0.7 eV under the highest, and with nitrogen can put it further. Its conduction edge passes over up to as many empty levels that are spread over fewer than ten atoms.", "run_times": ["r²SCAN and HSE06 on the channel's crystal in our DFT code (8 atoms): 26 s on 16 vCPUs (Intel Xeon).", "melt, quench and vibrations of the glass with PET-MAD, 6 runs (143 atoms): 2,353 to 3,556 s each on 4 vCPUs (AMD EPYC).", "r²SCAN relaxation of the glass in our DFT code, 6 runs (143 atoms): 131 to 321 s each on 16 vCPUs (AMD EPYC, Intel Xeon).", "levels of the glass in our DFT code, once with HSE06 and twice with dielectric-dependent PBE0, 6 runs (143 atoms): 154 to 404 s each on 16 vCPUs (AMD EPYC, Intel Xeon).", "melt and quench of the insulator on the channel with PET-MAD, 10 runs (258 atoms): 730 to 1,785 s each on 16 vCPUs (AMD EPYC, Intel Xeon).", "r²SCAN relaxation of the stack in our DFT code, 10 runs (258 atoms): 112 to 504 s each on 16 vCPUs (AMD EPYC, Intel Xeon)."]}